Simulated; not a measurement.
{"what": "Modifying a surface, as before an etch: added O, on bare Ir(111)", "coverage": "18 O atoms in the cell, which is 23.6 per nm², or 3/2 for each (1×1) cell of the unreconstructed face", "series": "The coverage changes, through 1, 3, 4, 6, 9, 12 and 18 in the cell.", "method": "Plane-wave PAW DFT in our DFT code, with a smooth cutoff centred on 570 eV, a shifted 4×4 mesh, a dipole correction, and Gaussian smearing of 0.2 eV, extrapolated to zero. Slabs and gases were relaxed in r²SCAN+rVV10. RPBE and rev-vdW-DF2 are single points on the r²SCAN+rVV10 structures and lattice, and of those only rev-vdW-DF2 has dispersion. The cell keeps the untreated lattice, so a modified layer can be strained. Energies have no zero-point, thermal or spin–orbit terms, and none is a barrier. Each slab's energy had a search for lower electronic states, spin-polarised ones included. Each gas is the lowest of a few shapes, in each functional's own lowest spin, which needn't be the measured ground state.", "starting_surface": "Ir₆₀, over 76.4 Å². The slab was cut from the bulk crystal, with 5 atomic layers. The lowest 2 are held at the bulk's places.", "search": "Basin hopping with short anneals, on the learned potentials PET-MAD-XS and PET-MAD-S (1.6), which have no spin, tried 21,759 structures, with the added atoms on the surface, in its bonds and beneath it. From the lowest, 200 more were tried on another learned potential. The lowest structures on like materials were also tried here, first on a learned potential. The surface's own atoms could move, but none was added or lost. A structure didn't count if a molecule had come off, if two like added atoms had bonded, if one lay among the held atoms, or if it stood over 6 Å above the starting top. DFT calculated 19 of them and relaxed 6, with PET-MAD-S choosing the optimiser's steps. DFT ranked them without spin, apart from the few that had a search for lower states, and then tried 13 of the others again with spin. The lowest in this cell needn't be the real surface's form, nor one that it can reach.", "known_errors": "This kind's check against measurements passed for structures, and missed for energies and levels. In r²SCAN+rVV10, 25 bond lengths of adatoms on metals, Si and Ge were off by a mean 1.3% (0.03 Å), and the commonest site was right in all 30 layers, though for I on Ni(100) the lowest structure was a rebuilt one, and not the measured overlayer. It overbound H, O, Cl and I on metals by a mean 12% of the bond to the free atom (0.41 eV in 14 cases, against a mark of 8%), and by 28% in the four with a halogen. On those 14, rev-vdW-DF2 erred by 12% and RPBE by 5%. They take the lowest calculated coverage, which can be below the measured one. In r²SCAN+rVV10, eight changes of a work function, ionisation energy or electron affinity were off by a mean 38% (0.51 eV, against a mark of 25%), and 11 of 12 measured signs were right. The largest error was 87% (2.6 eV), for O on diamond, where the search found a rebuilt layer that the real surface needn't have. Against nine measured enthalpies of reactions among main-group gases, the bare electronic energies were off by a mean 2% (0.16 eV) in r²SCAN+rVV10, 8% in RPBE, 5% in rev-vdW-DF2 and 2% in HSE06. Against four of tungsten's fluorides, which also lack spin–orbit coupling, r²SCAN+rVV10 overbound by a mean 7% (0.9 eV). Removal energies haven't been checked against measurements, and aren't etch rates. They can jump by several eV between coverages, with how well the hole heals. Of about 1,600 whose remaining atoms another calculation also reached, a fifth were over 10% lower with the rest in its lowest known form. RPBE's removal energies can be far below the others'. In one test each on Si, TiN and HfO₂, relaxing the slabs in RPBE at its own volume raised them by 1, 5 and 19% (up to 0.65 eV), which closed under a fifth of that difference. A second search, twice as hard and from another seed, ended over 0.05 eV a cell above or below the first in 3 of 78 plain overlayers, and in 33 of 76 rebuilt layers. Those 33 differed by a median 3% of the mean reaction energy (0.04 eV), and four by over 10%. On the same structures and one k-point, VASP differed from our DFT code by a mean 0.7% in both 173 reaction energies (0.01 eV) and 100 removal energies (0.03 eV). Lower structures can still have been missed. A rebuilt layer's shift of levels depends on the structure that its search ended in, which all the methods share. In 76 such layers a second search moved it by a mean 22% (0.24 eV) in r²SCAN+rVV10, and by up to 2 eV, with a change of sign. It moved 78 plain overlayers' shifts by a mean 4%, and seven of those by 0.05 to 0.5 eV.", "doubts": ["Some of these results are doubtful; see the notes after them."], "lowest_structure_in_r²SCAN+rVV10": "Back bonds broken in the cell: 49. Added atoms that lie beneath a neighbour: 7. Atoms other than H, N, O, S and halogens that lie over 1.2 Å from the starting places that they best match: 4 Ir (up to 3.1 Å; 4 lifted by over 1.5 Å, and at most 2.6). New bonds among the surface's own atoms: 1 Ir–Ir.", "reaction_energies_eV (negative is downhill)": [{"reaction": "1/2 O₂(g) → O(surface)", "mean_from_the_starting_surface": {"r²SCAN+rVV10": -1.17, "RPBE": -0.63, "rev-vdW-DF2": -1.12}, "methods_on_its_sign": "they agree", "mean_from_12_to_18_in_the_cell": {"r²SCAN+rVV10": -0.96, "RPBE": -0.34, "rev-vdW-DF2": -0.91}}, {"reaction": "O(g) → O(surface)", "mean_from_the_starting_surface": {"r²SCAN+rVV10": -4.0, "RPBE": -3.52, "rev-vdW-DF2": -4.2}, "methods_on_its_sign": "they agree"}, {"reaction": "H₂O(g) → O(surface) + H₂(g)", "mean_from_the_starting_surface": {"r²SCAN+rVV10": 1.31, "RPBE": 1.73, "rev-vdW-DF2": 1.3}, "methods_on_its_sign": "they agree"}], "taking_off_an_atom": {"about": "The energy to take one atom of the surface into the gas, alone or with ligands from within 5 Å. PET-MAD-S ranked up to 12 unlike atoms that have enough within that reach, mostly with only their own and the nearest others, and DFT relaxed what the easiest of those left behind. That had no further search, so each value is an upper bound on its reaction's energy in this cell. A lone atom was taken from a modified site. Bonds and moves are net changes, since a like atom can drop into the hole. Only these products were tried.", "from_this_surface": [{"leaves_as": "Ir(g)", "its_unpaired_electrons_in_r²SCAN+rVV10": 3, "energy_eV": {"r²SCAN+rVV10": 8.1, "RPBE": 6.34, "rev-vdW-DF2": 7.91}, "methods_on_the_sign": "they agree", "bonds_cut": {"Ir–Ir": 4, "Ir–O": 3}, "atoms_tried": 11, "largest_move_of_the_rest_Å": 0.42}, {"leaves_as": "IrO₂(g)", "its_unpaired_electrons_in_r²SCAN+rVV10": 1, "energy_eV": {"r²SCAN+rVV10": 5.41, "RPBE": 2.31, "rev-vdW-DF2": 4.59}, "methods_on_the_sign": "they agree", "bonds_cut": {"Ir–Ir": 2, "Ir–O": 6}, "net_bonds_gained_by_the_rest": {"Ir–Ir": 2, "Ir–O": -1}, "its_ligands": "It had 2 of its 2 ligands already.", "atoms_tried": 12, "largest_move_of_the_rest_Å": 0.72}, {"leaves_as": "IrO₃(g)", "its_unpaired_electrons_in_r²SCAN+rVV10": 1, "energy_eV": {"r²SCAN+rVV10": 5.06, "RPBE": 1.33, "rev-vdW-DF2": 4.11}, "methods_on_the_sign": "they agree", "bonds_cut": {"Ir–O": 7, "Ir–Ir": 2}, "net_bonds_gained_by_the_rest": {"Ir–Ir": 1, "Ir–O": -1}, "its_ligands": "It had 3 of its 3 ligands already.", "atoms_tried": 12, "largest_move_of_the_rest_Å": 1.07, "doubts": ["Some of these results are doubtful; see the notes after them."], "notes_on_the_results": {"doubts": ["It's magnetic in r²SCAN+rVV10 (1.4 μB over all atoms) but hardly or not at all in RPBE, so that may be r²SCAN's known excess of magnetism."]}}], "from_the_starting_surface": [{"leaves_as": "Ir(g)", "its_unpaired_electrons_in_r²SCAN+rVV10": 3, "energy_eV": {"r²SCAN+rVV10": 9.39, "RPBE": 8.04, "rev-vdW-DF2": 9.35}, "methods_on_the_sign": "they agree", "bonds_cut": {"Ir–Ir": 9}, "atoms_tried": 1, "largest_move_of_the_rest_Å": 0.05}]}, "the_modified_layer": {"about": "All in r²SCAN+rVV10, as means over each group. For the surface's own atoms, two numbers are the values before and after the modification. Bonds are judged by distance. A back bond joins two of the starting surface's atoms, other than H and terminal groups, and counts as broken once it's 25% longer or another atom has gone into it. ICOHP (more negative for a stronger covalent bond, and not a bond energy) and the bond order ICOBI come from our DFT code's own, still provisional projection, and compare only between bonds of the same elements. Bader's charges are left out where their basins are in doubt. Löwdin's depend on the projection, and show only trends.", "added_atoms": [{"atoms": "6 O, bonded to 2 Ir", "height_over_those_Å": 0.63, "Bader_charge_e": -0.81, "Löwdin_charge_e": -0.59, "O–Ir": {"length_Å": 1.871, "range_Å": [1.8, 1.95], "ICOHP_eV": -5.6, "ICOBI": 0.69}}, {"atoms": "5 O, bonded to 3 Ir, with at least one of those over 0.6 Å above it", "height_over_those_Å": -0.06, "Bader_charge_e": -0.9, "Löwdin_charge_e": -0.68, "O–Ir": {"length_Å": 1.99, "range_Å": [1.95, 2.04], "ICOHP_eV": -3.86, "ICOBI": 0.45}}, {"atoms": "5 O, bonded to 3 Ir", "height_over_those_Å": 0.55, "Bader_charge_e": -0.9, "Löwdin_charge_e": -0.7, "O–Ir": {"length_Å": 2.039, "range_Å": [1.95, 2.13], "ICOHP_eV": -3.6, "ICOBI": 0.46}}, {"atoms": "2 O, bonded to 4 Ir, with at least one of those over 0.6 Å above it", "height_over_those_Å": 0.18, "Bader_charge_e": -0.93, "Löwdin_charge_e": -0.7, "O–Ir": {"length_Å": 2.113, "range_Å": [2.03, 2.19], "ICOHP_eV": -2.81, "ICOBI": 0.36}}], "lowest_and_highest_added_atom_over_the_starting_top_Å": [-0.25, 3.68], "mean_distance_to_the_nearest_like_added_atom_Å": {"O": 2.62}, "the_surface's_atoms": [{"atoms": "8 Ir, bonded to 1 O of the added atoms", "rise_Å": -0.01, "Bader_charge_e": [0.05, 0.26], "change_of_Löwdin_charge_e": 0.15, "back_bonds_an_atom": {"before": 11.6, "kept": 8.5, "broken": 3.1}, "kept_back_bonds": {"to": "Ir", "length_Å": [2.709, 2.69], "ICOHP_eV": [-1.42, -1.58], "ICOBI": [0.223, 0.267]}}, {"atoms": "1 Ir, bonded to 2 O of the added atoms", "rise_Å": 0.14, "Bader_charge_e": [-0.07, 0.58], "change_of_Löwdin_charge_e": 0.43, "back_bonds_an_atom": {"before": 9.0, "kept": 6.0, "broken": 3.0}, "kept_back_bonds": {"to": "Ir", "length_Å": [2.699, 2.65], "ICOHP_eV": [-1.53, -1.64], "ICOBI": [0.277, 0.315]}}, {"atoms": "1 Ir, bonded to 3 O of the added atoms", "rise_Å": 0.03, "Bader_charge_e": [-0.07, 0.81], "change_of_Löwdin_charge_e": 0.59, "back_bonds_an_atom": {"before": 9.0, "kept": 6.0, "broken": 3.0}, "kept_back_bonds": {"to": "Ir", "length_Å": [2.699, 2.777], "ICOHP_eV": [-1.53, -1.29], "ICOBI": [0.277, 0.243]}}, {"atoms": "1 Ir, bonded to 4 O of the added atoms", "rise_Å": 0.89, "Bader_charge_e": [-0.07, 1.26], "change_of_Löwdin_charge_e": 0.89, "back_bonds_an_atom": {"before": 9.0, "kept": 3.0, "broken": 6.0}, "kept_back_bonds": {"to": "Ir", "length_Å": [2.711, 2.706], "ICOHP_eV": [-1.57, -1.28], "ICOBI": [0.289, 0.272]}}, {"atoms": "4 lifted Ir, bonded to 4 O of the added atoms", "rise_Å": 2.43, "Bader_charge_e": [-0.07, 1.4], "change_of_Löwdin_charge_e": 1.05, "size_of_the_Hirshfeld_moment_μB": [0, 0.1], "back_bonds_an_atom": {"before": 9.0, "kept": 1.5, "broken": 7.5, "new": {"Ir": 0.5}}, "kept_back_bonds": {"to": "Ir", "length_Å": [2.711, 2.766], "ICOHP_eV": [-1.57, -1.43], "ICOBI": [0.289, 0.305]}}, {"atoms": "1 Ir, bonded to 5 O of the added atoms", "rise_Å": 1.0, "Bader_charge_e": [-0.07, 1.59], "change_of_Löwdin_charge_e": 1.2, "size_of_the_Hirshfeld_moment_μB": [0, 0.09], "back_bonds_an_atom": {"before": 9.0, "kept": 2.0, "broken": 7.0}, "kept_back_bonds": {"to": "Ir", "length_Å": [2.711, 2.807], "ICOHP_eV": [-1.57, -0.69], "ICOBI": [0.289, 0.166]}}, {"atoms": "2 Ir, bonded to 6 O of the added atoms", "rise_Å": 1.04, "Bader_charge_e": [-0.07, 1.78], "change_of_Löwdin_charge_e": 1.32, "back_bonds_an_atom": {"before": 9.0, "kept": 2.0, "broken": 7.0}, "kept_back_bonds": {"to": "Ir", "length_Å": [2.711, 2.836], "ICOHP_eV": [-1.57, -0.4], "ICOBI": [0.289, 0.104]}}], "broken_back_bonds_in_the_cell": 49, "the_cell's_net_and_summed_absolute_moments_μB": {"after": [0.86, 0.9]}}, "levels_eV": {"work_function_before_and_after": {"r²SCAN+rVV10": [5.65, 5.86], "RPBE": [5.36, 5.49], "rev-vdW-DF2": [5.77, 5.91]}, "its_change": {"r²SCAN+rVV10": 0.21, "RPBE": 0.13, "rev-vdW-DF2": 0.14}}, "other_structures": {"others_that_r²SCAN+rVV10_relaxed_to_within_0.01_to_0.2_eV_a_cell": 2}, "structure": {"about": "Relaxed in r²SCAN+rVV10, in Cartesian Å, and without its 36 deepest atoms.", "cell": [[9.391, 0.0, 0.0], [-4.695, 8.133, 0.0], [0.0, 0.0, 28.0]], "added": ["O 2.81 1.59 14.48", "O 0.87 0.14 13.73", "O 7.57 0.93 13.73", "O 4.57 2.95 13.17", "O -1.86 6.42 13.08", "O 6.97 3.84 13.06", "O 2.13 6.62 12.99", "O 4.83 0.39 12.87", "O 2.10 3.89 12.86", "O -0.20 2.64 12.79", "O 4.62 5.66 12.74", "O -3.62 7.06 10.76", "O 3.33 2.33 10.73", "O 5.43 4.14 10.65", "O 2.93 5.29 10.61", "O 0.70 6.89 10.59", "O 0.64 4.01 10.58", "O -1.55 5.42 10.55"], "others": ["Ir 2.97 0.07 13.38", "Ir 1.43 2.03 13.26", "Ir 3.77 7.50 13.14", "Ir 6.14 2.01 13.11", "Ir -3.03 5.45 11.86", "Ir 3.81 3.99 11.81", "Ir 1.30 5.44 11.79", "Ir -0.96 3.94 11.69", "Ir 2.00 0.78 10.94", "Ir 8.83 0.32 10.89", "Ir 4.56 0.52 10.83", "Ir 6.93 1.73 10.74", "Ir 0.75 1.35 8.70", "Ir 3.12 0.03 8.63", "Ir 3.09 5.41 8.63", "Ir 5.44 4.09 8.62", "Ir -3.89 6.78 8.61", "Ir 3.14 2.70 8.60", "Ir 5.48 1.37 8.59", "Ir 0.79 6.76 8.58", "Ir 0.75 4.05 8.58", "Ir -1.60 5.41 8.58", "Ir 3.12 8.12 8.58", "Ir -1.56 2.72 8.56"]}, "notes_on_the_results": {"doubts": ["It's magnetic in r²SCAN+rVV10 (0.9 μB over all atoms) but hardly or not at all in RPBE, so that may be r²SCAN's known excess of magnetism."]}, "run_times": ["r²SCAN+rVV10 relaxation of the starting surface in our DFT code, with other functionals' single points (60 atoms): 1,848 s on 16 vCPUs (AMD EPYC).", "r²SCAN+rVV10 relaxations of a gas in our DFT code, with other functionals' single points, 7 runs (1 to 4 atoms): 29 to 1,806 s each on 8 vCPUs (AMD EPYC).", "relaxations with the treatment undone, on the learned potential PET-MAD-S (1.6): 21 s on 32 vCPUs (Intel Xeon).", "r²SCAN+rVV10 relaxations of the surfaces that products leave behind, in our DFT code, with other functionals' single points, 2 runs (59 to 77 atoms): 1,747 to 42,691 s each on 32 vCPUs (Intel Xeon).", "basin hopping on the learned potentials PET-MAD-XS and PET-MAD-S (1.6), 2 runs (78 atoms): 2,331 to 2,658 s each on 16 vCPUs (AMD EPYC).", "random changes to structures, with no calculation: 8 s on 4 vCPUs (Intel Xeon).", "relaxations with a learned potential, and not DFT, 2 runs (78 atoms): 1 to 30 s each on one shared H100.", "r²SCAN+rVV10 relaxations of a coverage's candidates in our DFT code, with other functionals' single points, 2 runs (78 atoms): 5,781 to 22,268 s each on 32 vCPUs (AMD EPYC, Intel Xeon)."]}